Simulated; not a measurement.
{"formula": "Zr5Ga3", "space_group": "P6_3/mcm", "property": "surface energy and work function", "of": {"face": "(0 0 0 1)", "termination": "half a plane of Zr, with Zr3Ga3 at 1.44 Å beneath it as cut"}, "method": {"name": "r²SCAN on a slab", "program": "dft", "known_error": "In our r²SCAN tests on four faces of Fe and Ni, work functions were 0.25 to 1.0 eV too low, and Fe's mean surface energy matched measurement; other magnets' are untested."}, "notes": ["The slab was started in the crystal's magnetic order, and no other was tried at the face.", "The surface stress is rough: in our test on one face of a metal, it went from 0.8 to 1.9 N/m with the mesh and the thickness.", "The cut leaves half of one plane on each side, and a face that ends in a whole plane can have very different values.", "The cut breaks 24.7 Zr–Zr (2.88 to 3.49 Å) and 21.2 Zr–Ga (2.88 to 3.13 Å) bonds per nm², for the two new faces together.", "The slab is bare and stoichiometric. A learned potential (PET-OMat) chose its cut and starting positions, from which r²SCAN relaxed it. A reconstruction may have been missed, and no other thickness was tried."], "caution": "The crystal's structure or ground state is in some doubt; see the notes after the results.", "values": {"surface_energy_J_per_m2": 1.71, "work_function_eV": 3.46, "tensile_surface_stress_averaged_over_directions_N_per_m": 0.7, "outer_atoms_move_out_from_slab_middle_A": {"Zr": -0.1}}, "structure": {"cell": {"a": 8.091, "c": 5.768}, "sites": [["Zr", "4d", "1/3", "2/3", 0], ["Zr", "6g", 0.2429, 0, 0.25], ["Ga", "6g", 0.6079, 0, 0.25]], "relaxed_in": "r²SCAN", "starting_structure": "a calculated one from the Materials Project", "slab": {"atoms": 64, "thickness_A": 11.5, "surface_cell": {"a": 8.09, "b": 14.01, "gamma": 90.0}}}, "ground_state": {"method": "r²SCAN", "program": "dft", "energy_above_hull_meV_per_atom": 4, "magnetic_order": "ferromagnetic"}, "notes_on_the_results": {"notes": ["Another cut of this face gives 1.72 J/m², as the mean of its two sides.", "The remaining notes are on the crystal's structure and ground state.", "Learned potentials relaxed some other structures of this formula and put them higher, and DFT didn't calculate them, so one may still be lower.", "DFT often gives a metal weak moments that the real one lacks, so this one's may not be real."]}, "run_times": {"this_property": ["The learned potential PET-OMat, first guess at the structure, which DFT may not use (16 atoms): 9 s on 4 vCPUs (AMD EPYC).", "The learned potential PET-OMat, screening and relaxations of candidate slabs, 4 runs (at most 96 atoms): from 54 s (1 face) to 6.1 min (12 faces) on 16 vCPUs (AMD EPYC), summing to 9.8 min.", "r²SCAN relaxation in a fixed cell, 5 runs (spin-polarised, cell with vacuum): from 63 s (32 atoms, 25 k-points, 5 steps) to 7.7 min (48 atoms, 20 k-points, 6 steps) on 16 vCPUs (AMD EPYC), summing to 18 min.", "r²SCAN single point, 9 runs (spin-polarised): from 24 s (16 atoms, 588 k-points) to 14 min (48 atoms, 42 k-points, cell with vacuum) on 16 vCPUs (AMD EPYC), summing to 33 min.", "Together these used 16 vCPU-hours.", "These runs were for 5 cuts of its faces together."]}}